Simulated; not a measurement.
{"formula": "Gd2ThMg", "space_group": "P4/mmm", "property": "Mössbauer parameters", "of": {"nucleus": "155Gd"}, "method": {"name": "r²SCAN", "program": "dft", "known_error": "In our tests its isomer shifts missed 17 measured ones by 0.02 mm/s on average, of a range of 0.7."}, "notes": ["The parameters are for atoms at rest. Velocities are for the γ ray of 86.5 keV. The coupling is eQVzz, for the ground level's tabulated quadrupole moment Q of +1270 mb (Stone, IAEA, INDC(NDS)-0833, 2021).", "The isomer shift is against a source in SmPd₃, from the density at the nucleus by a straight line that is fitted to the measured shifts of 17 sites. Thirteen of those sites are in closely related silicides, and none is in an oxide. In our tests on three metals, Vzz was 0.4 to 1.6 times the measured one.", "Spin–orbit coupling is left out, which can move the gradients at and beside Gd and Th. In our tests it moved some heavy elements' by next to nothing, and Bi's in Bi₂Se₃ by over half.", "The gradients are those of the magnetic state, whose order, uneven filling of the orbitals or slight distortion can give a site a gradient or an asymmetry that the structure's symmetry forbids.", "The remaining notes are on the crystal's structure and ground state.", "r²SCAN can choose the wrong magnetic order in a metal."], "caution": "The crystal's structure or ground state is in some doubt; see the notes after the results.", "values": {"sites": {"Gd": {"isomer_shift_mm_per_s": 0.13, "quadrupole_coupling_mm_per_s": 0.95, "Vzz_1e21_V_per_m2": 2.15, "asymmetry": 0.02, "Vzz_axis": "along c"}}}, "structure": {"cell": {"a": 3.61, "c": 9.227}, "sites": [["Gd", "2g", 0, 0, 0.2617], ["Th", "1c", 0.5, 0.5, 0], ["Mg", "1d", 0.5, 0.5, 0.5]], "relaxed_in": "r²SCAN", "starting_structure": "a calculated one from the Alexandria database"}, "ground_state": {"method": "r²SCAN", "program": "dft", "energy_above_hull_meV_per_atom": 18, "magnetic_order": "antiferromagnetic"}, "notes_on_the_results": {"notes": ["No hyperfine field is given, since in our tests at Eu and Gd its contact part was 3 to 8 times the whole measured field.", "The remaining notes are on the crystal's structure and ground state.", "In its magnetic order, a distortion strains the crystal by up to 0.3%, which is averaged out in the structure that is given."]}, "run_times": {"this_property": ["r²SCAN single point with electric field gradients, 2 runs (8 atoms, spin-polarised): 51 s (1,824 k-points) and 78 s (840 k-points) on 16 vCPUs."]}}